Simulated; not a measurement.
{"formula": "HfZr2NiRh2Al3", "space_group": "Amm2", "property": "orbital make-up of the electronic states", "method": {"name": "r²SCAN, with Löwdin's projections of the states", "program": "our DFT code", "known_error": "In our tests on 61 crystals, our DFT code and VASP agreed within 0.05 eV on a centre and 1 point on a share nine times in ten, but another choice of orbitals often changes a share by 10 to 60% of itself, and typically moves a centre by 0.1 eV, or by 0.3 for an early metal's d and 0.7 for a metal's p."}, "notes": ["Our DFT code projects the states on free atoms' orbitals, made orthogonal by Löwdin's method, and our own script averages over energy, so counts and shares are approximate.", "A shell's centre is the mean energy of the middle 80% of its filled states, over all its element's atoms, and its marks are the means around their 10% and 90% points. Its count includes its share of the bonds, so a formally empty shell has one too.", "Energies are from the Fermi level, and states are counted down to −12 eV, or −17 for Hf 5d, Zr 4d and Al 3p. A shell may have gaps between its marks, so its centre is a mean and needn't be a level. Weight in a distant band can pull a mark far out, and the centre too.", "Densities of states are of both spins, and are converged to about 5%, except beside narrow peaks and in dips. Those at the Fermi level are averaged over about 0.1 eV, so beside a steep edge they take in its tail.", "The rest of the states lies in shells that aren't named, such as most elements' outer s, or in no orbital, as between the atoms. Most metals' empty p shells aren't projected on, so their neighbours' counts and shares take in part of that weight.", "These states are calculated without spin–orbit coupling, which would split Hf 5d."], "values": {"filled_shells": {"Hf 5d": {"electrons_per_atom": 2.9, "centre_eV": -2.66, "lower_mark_eV": -5.3, "upper_mark_eV": -0.4}, "Zr 4d": {"electrons_per_atom": 3.0, "centre_eV": -2.49, "lower_mark_eV": -5.0, "upper_mark_eV": -0.4}, "Ni 3d": {"electrons_per_atom": 8.9, "centre_eV": -2.3, "lower_mark_eV": -3.4, "upper_mark_eV": -1.2}, "Rh 4d": {"electrons_per_atom": 8.3, "centre_eV": -3.15, "lower_mark_eV": -4.4, "upper_mark_eV": -1.6}, "Al 3p": {"electrons_per_atom": 2.4, "centre_eV": -3.01, "lower_mark_eV": -6.2, "upper_mark_eV": -0.5}}, "states_at_the_fermi_level_per_eV_per_atom": 0.49, "mean_states_per_eV_per_atom_in_ranges_from_the_fermi_level": {"−1.5 to 0 eV": 0.62, "−0.3 to 0 eV": 0.55, "0 to 0.3 eV": 0.48, "0 to 1.5 eV": 0.54}, "shares_at_the_fermi_level_percent": {"Zr 4d": 27, "Al 3p": 26, "Rh 4d": 18, "Hf 5d": 12, "Ni 3d": 9, "the rest": 10}, "states_at_the_fermi_level_per_eV_per_atom_of_its_element": {"Hf 5d": 0.51, "Zr 4d": 0.59, "Ni 3d": 0.38, "Rh 4d": 0.39, "Al 3p": 0.37}}, "structure": {"cell": {"a": 3.441, "b": 12.23, "c": 7.093}, "sites": [["Hf", "2a", 0, 0, 0], ["Zr", "4d", 0, 0.2028, 0.3928], ["Ni", "2a", 0, 0, 0.597], ["Rh", "4e", 0.5, 0.1653, 0.095], ["Al", "2b", 0.5, 0, 0.35], ["Al", "4e", 0.5, 0.1224, 0.7191]], "relaxed_in": "r²SCAN", "starting_structure": "a calculated one from the Open Quantum Materials Database"}, "ground_state": {"method": "r²SCAN", "program": "our DFT code", "energy_above_hull_meV_per_atom": 1, "magnetic_order": "none"}, "notes_on_the_results": {"notes": ["Within 1.5 eV of the Fermi level the density of states, per eV and atom and averaged over about 0.1 eV, is highest (0.96) at the upper end of that range. Within 1.5 eV of the Fermi level it is lowest (0.23) at +0.45 eV."]}, "run_times": {"this_property": ["Our DFT code, r²SCAN single point with density of states (9 atoms, 360 k-points, 2,299-point k-mesh for the density of states): 44 s on 16 vCPUs (AMD EPYC)."]}}